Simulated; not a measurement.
{"formula": "WMo2Se2S4", "space_group": "P3m1", "property": "spin–orbit splittings at the band edges", "method": {"name": "r²SCAN with spin–orbit coupling", "program": "dft", "known_error": "In our tests on 11 semiconductors with no atom heavier than tellurium, r²SCAN's split-off energies were typically 5% under the measured ones (in Carrier and Wei, arXiv:cond-mat/0403409), while its gaps are usually too narrow, and its spin splittings have had only one test against measurement (Sakano et al., arXiv:1205.3005)."}, "notes": ["The bands, and so the gap, were made self-consistent with spin–orbit coupling, with no atom moved.", "The remaining notes are on the crystal's structure and ground state.", "With spin–orbit coupling a gap in r²SCAN+rVV10 is usually too narrow, so it needn't be nearer the real one than the gap without."], "caution": "The crystal's structure or ground state is in some doubt; see the notes after the results.", "structure": {"cell": {"a": 3.214, "c": 19.592}, "sites": [["W", "1a", 0, 0, 0], ["Mo", "1a", 0, 0, 0.3573], ["Mo", "1b", "1/3", "2/3", 0.6729], ["Se", "1b", "1/3", "2/3", 0.0866], ["Se", "1b", "1/3", "2/3", 0.9134], ["S", "1a", 0, 0, 0.5942], ["S", "1a", 0, 0, 0.7517], ["S", "1b", "1/3", "2/3", 0.2786], ["S", "1b", "1/3", "2/3", 0.436]], "relaxed_in": "r²SCAN+rVV10", "starting_structure": "a calculated one from the Alexandria database"}, "values": {"r²SCAN_gap_without_the_coupling_eV": 0.7, "r²SCAN_gap_with_the_coupling_eV": 0.47, "valence_top_at": "H", "conduction_bottom_at": "H", "valence_spin_splitting_meV": 440, "conduction_spin_splitting_meV": 3}, "ground_state": {"method": "r²SCAN+rVV10", "program": "dft", "energy_above_hull_meV_per_atom": 41, "magnetic_order": "none"}, "notes_on_the_results": {"notes": ["Without the coupling, neither edge is a threefold level that lies clear of the other bands, so no split-off energy is given.", "Spins at the valence edge: the band's two branches lie 436 meV apart, with their spins along [0 0 1]. The edge is a valley away from the k-points at which time reversal makes them meet, so it has no linear coefficient. Of such points the band comes nearest to the edge at A, 278 meV lower, near which its branches part by 2αk, with α of 0.05 eV Å across [0 0 1] and next to nothing along it.", "Spins at the conduction edge: the band's two branches lie 3.1 meV apart. The edge is a valley away from the k-points at which time reversal makes them meet, so it has no linear coefficient.", "The remaining notes are on the crystal's structure and ground state.", "Another structure of this formula, one from the Materials Project in space group P3m1 too but with its atoms arranged differently, lies 6 meV per atom below the crystal.", "At its size, the gap in r²SCAN+rVV10 is typically 20 to 40% too narrow, by our tests, and can be under half the real one."]}, "run_times": {"this_property": ["r²SCAN single point, 2 runs (9 atoms): 8 s (98 k-points) and 15 s (288 k-points) on 4 vCPUs (AMD EPYC).", "r²SCAN single point with band energies (9 atoms, 200 k-points, bands at 123 k-points): 15 s on 16 vCPUs (AMD EPYC).", "r²SCAN single point with band energies, 2 runs (9 atoms, 200 k-points): 17 s (bands at 21 k-points) and 20 s (bands at 38 k-points) on 4 vCPUs (AMD EPYC).", "r²SCAN+SOC single point with band energies (9 atoms, 144 k-points, with a search for the band edges over many further k-points): 21 s on 16 vCPUs (AMD EPYC).", "Together these used 14 vCPU-minutes."]}}